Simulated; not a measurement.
{"material": "amorphous In₈₁Zr₁₂Ga₇ oxide", "family": "amorphous oxide semiconductors", "design": {"base": "In", "second": "Zr", "second_percent": 12, "third": "Ga", "third_percent": 7, "fourth": null, "fourth_percent": 0}, "nominal_atomic_percent": {"Ga": 2.73, "In": 31.64, "O": 60.94, "Zr": 4.69}, "method": "One cell of this glass, which learned potentials quenched from the melt and DFT then relaxed. One cell's values scatter about the glass's. Springs kept the hot anions from pairing. So fast a quench leaves more disorder than a real glass has, and the composition may really crystallise or unmix. VASP then calculated the cells in r²SCAN+rVV10 at one k-point, without spin. A cell counts as relaxed if no force is over 0.15 eV/Å. A learned potential proposes how the ions follow a strain or a field, and directions in which it slides are pinned. That can leave one cell's modulus a fifth too high. The moduli are Voigt's averages, an upper bound. Neighbours are counted within 1.32 times the cation's usual distance to its three nearest anions, and their means are over the cations. The mean bond length averages each kind of bond's median. The formation energy is from the elements' crystals and molecules, whose runs had their own cutoff and k-meshes, with no correction. The electrons' responses are plain r²SCAN's. ε∞ is from our DFT code, by perturbation theory on a 3×3×3 mesh, with the cells as VASP had relaxed them. The ions' part of κ is VASP's, with Born charges from a finite field at one k-point. The spectrum is VASP's, of independent electrons on a 3×3×3 mesh, with the empty bands raised by HSE06's shift. Tauc's line is fitted where α is 30,000 to 200,000 per cm, and no gap is given where it ends well below the cells' lowest transitions. The index is at 633 nm, from our DFT code's ε∞, with that spectrum's dispersion.", "check_against_measurements": {"summary": "Against measurements on dense films and bulk glasses of oxides and oxynitrides, this method's mean error, and its root-mean-square error in a change, were: density 1% low and 5% (45 cases); Young's modulus 18% low and 21% (29 cases); index 1% high and 3% (34 cases); dielectric constant κ 3% low and 37% (76 cases); Tauc gap 13% low and 23% (31 cases, and 1 with no value). Over amorphous materials of all sorts, they were 1% high and 2% for 50 bond lengths, and 1% high and 13% for 53 coordination numbers. No formation energy or thermal conductivity was compared. Those cases had ε∞ from VASP's finite field at one k-point, so the index and κ with our DFT code's ε∞ haven't been compared with measurements.", "properties": {"density": {"bar": "met", "least_change_taken_as_resolved": "12%"}, "Young's modulus": {"bar": "missed, with an error in a change of 21% (23% among films), against a bar of 11% and 64% for predicting no change", "least_change_taken_as_resolved": "26%"}, "refractive index": {"bar": "missed, with an error in a change of 4.1% among films, against a bar of 3.5% and 19% for predicting no change", "least_change_taken_as_resolved": "7%"}, "dielectric constant κ": {"bar": "missed, with an error in a change of 37% (45% among films), against a bar of 15% and 90% for predicting no change", "least_change_taken_as_resolved": "57%"}, "mean bond length": {"bar": "missed, with an error in a change of 2.7% among films, against a bar of 2% and 22% for predicting no change", "least_change_taken_as_resolved": "4%"}, "mean coordination number": {"bar": "missed, with an error in a change of 13% (15% among films), against a bar of 10% and 69% for predicting no change", "least_change_taken_as_resolved": "17%"}}}, "atoms_in_the_cell": {"Ga": 3, "In": 31, "O": 61, "Zr": 5}, "density_g_per_cm3": 6.495, "youngs_modulus_gpa": 105.706, "mean_coordination": 5.692, "mean_bond_length_angstrom": 2.149, "formation_energy_ev_per_atom": -2.054, "static_dielectric_constant": 17.09, "refractive_index": 2.148, "bulk_modulus_gpa": 89.888, "shear_modulus_gpa": 40.531, "electronic_dielectric_constant": 4.387, "hse06_gap_between_levels_at_gamma_ev": 2.477, "failures": [], "structure_from_the_learned_potential": {"cubic_cell_side_angstrom": 11.002, "positions_angstrom": {"Ga": [[7.085, 10.436, 10.456], [5.039, 1.068, 4.464], [5.31, 2.625, 7.321]], "In": [[10.068, 5.333, 8.759], [5.576, 2.602, 10.237], [10.682, 10.566, 10.473], [10.071, 1.072, 3.203], [1.305, 6.551, 5.714], [3.243, 0.129, 8.591], [9.722, 10.598, 6.746], [8.335, 9.052, 1.958], [3.153, 3.936, 5.759], [0.842, 8.23, 8.424], [10.457, 3.593, 5.66], [6.578, 5.286, 7.208], [9.076, 6.404, 5.927], [2.832, 8.773, 10.989], [6.523, 8.821, 5.033], [6.623, 10.901, 7.298], [3.439, 9.197, 5.388], [7.411, 3.047, 4.931], [8.42, 4.521, 1.431], [2.691, 3.457, 0.038], [10.662, 3.063, 0.301], [5.309, 8.183, 8.516], [5.572, 6.103, 0.361], [0.963, 2.366, 8.268], [7.384, 1.365, 1.63], [3.229, 5.41, 8.638], [8.581, 2.455, 8.92], [8.522, 8.007, 9.37], [4.986, 3.356, 2.479], [4.926, 9.3, 2.284], [6.633, 6.226, 3.379]], "O": [[2.15, 8.276, 6.759], [8.374, 0.999, 7.551], [4.147, 9.521, 9.522], [6.358, 10.37, 1.111], [0.515, 0.523, 7.233], [10.477, 5.019, 1.295], [10.015, 9.398, 8.539], [0.974, 1.669, 3.643], [4.412, 4.576, 10.292], [4.246, 7.604, 1.127], [6.559, 3.375, 0.956], [1.373, 2.265, 1.118], [2.43, 1.785, 9.54], [9.234, 2.448, 1.74], [1.48, 7.809, 1.482], [7.011, 9.585, 8.875], [1.395, 2.704, 6.064], [3.179, 0.169, 6.446], [6.747, 8.329, 3.023], [1.484, 9.84, 9.725], [5.202, 1.132, 8.6], [10.412, 1.525, 9.848], [1.021, 4.388, 9.983], [4.866, 6.333, 7.723], [7.403, 6.327, 1.361], [5.494, 3.957, 5.793], [9.89, 8.191, 2.924], [8.784, 9.568, 10.972], [2.704, 5.294, 4.321], [5.146, 10.313, 4.16], [1.956, 5.179, 7.078], [4.888, 5.396, 2.502], [6.308, 1.965, 3.38], [0.399, 10.674, 1.656], [10.727, 6.847, 7.224], [6.515, 7.319, 9.982], [3.64, 2.073, 3.799], [2.177, 7.0, 9.736], [7.991, 9.696, 6.107], [8.438, 10.96, 2.755], [2.307, 10.438, 3.909], [8.259, 6.396, 8.005], [10.362, 7.001, 10.041], [5.253, 9.234, 6.678], [10.626, 5.485, 4.886], [3.695, 3.368, 7.707], [4.321, 7.853, 3.939], [4.1, 2.167, 0.981], [10.295, 3.49, 7.791], [6.602, 3.445, 8.474], [2.392, 5.251, 1.304], [7.361, 1.265, 10.444], [8.311, 4.389, 6.271], [3.293, 10.324, 1.402], [9.022, 4.059, 10.211], [9.303, 2.084, 4.888], [10.829, 10.385, 4.8], [7.676, 4.461, 3.418], [5.997, 1.443, 5.995], [7.095, 6.797, 5.382], [1.66, 7.725, 4.035]], "Zr": [[0.558, 9.13, 3.122], [2.366, 0.94, 2.239], [3.015, 6.575, 2.823], [0.795, 6.174, 0.391], [1.452, 0.679, 5.402]]}}, "structure_relaxed_by_dft": {"cubic_cell_side_angstrom": 10.996, "positions_angstrom": {"Ga": [[7.084, 10.435, 10.455], [5.014, 1.055, 4.494], [5.305, 2.624, 7.319]], "In": [[10.061, 5.33, 8.745], [5.577, 2.6, 10.228], [10.675, 10.572, 10.468], [10.061, 1.064, 3.196], [1.313, 6.549, 5.705], [3.248, 0.131, 8.579], [9.737, 10.594, 6.75], [8.372, 9.0, 1.97], [3.151, 3.908, 5.722], [0.846, 8.235, 8.422], [10.449, 3.604, 5.642], [6.581, 5.293, 7.194], [9.077, 6.432, 5.906], [2.829, 8.772, 10.984], [6.53, 8.827, 5.033], [6.634, 10.891, 7.304], [3.445, 9.18, 5.378], [7.403, 3.033, 4.93], [8.394, 4.521, 1.429], [2.692, 3.446, 0.046], [10.642, 3.067, 0.308], [5.298, 8.168, 8.507], [5.567, 6.094, 0.356], [0.979, 2.39, 8.267], [7.368, 1.352, 1.634], [3.21, 5.391, 8.627], [8.585, 2.456, 8.912], [8.515, 8.003, 9.361], [5.004, 3.361, 2.505], [4.936, 9.302, 2.277], [6.589, 6.243, 3.385]], "O": [[2.147, 8.286, 6.755], [8.383, 0.997, 7.544], [4.142, 9.511, 9.513], [6.32, 10.404, 1.102], [0.544, 0.527, 7.247], [10.454, 5.033, 1.294], [10.01, 9.397, 8.545], [0.97, 1.661, 3.636], [4.403, 4.557, 10.275], [4.244, 7.604, 1.125], [6.538, 3.383, 0.947], [1.356, 2.267, 1.117], [2.443, 1.783, 9.545], [9.21, 2.45, 1.745], [1.465, 7.804, 1.487], [7.005, 9.568, 8.876], [1.382, 2.708, 6.047], [3.21, 0.19, 6.425], [6.757, 8.343, 3.022], [1.479, 9.837, 9.733], [5.205, 1.129, 8.611], [10.408, 1.533, 9.843], [1.028, 4.379, 9.958], [4.85, 6.314, 7.713], [7.405, 6.349, 1.371], [5.489, 3.956, 5.782], [9.892, 8.173, 3.021], [8.778, 9.55, 10.98], [2.695, 5.283, 4.301], [5.132, 10.295, 4.165], [1.954, 5.162, 7.051], [4.873, 5.4, 2.472], [6.29, 1.933, 3.382], [0.392, 10.664, 1.662], [10.733, 6.852, 7.215], [6.508, 7.276, 9.953], [3.619, 2.095, 3.854], [2.175, 6.993, 9.728], [8.008, 9.68, 6.109], [8.442, 10.93, 2.734], [2.315, 10.434, 3.908], [8.262, 6.401, 7.988], [10.36, 7.001, 10.034], [5.254, 9.23, 6.679], [10.625, 5.501, 4.863], [3.669, 3.346, 7.686], [4.353, 7.814, 3.939], [4.081, 2.16, 1.035], [10.287, 3.488, 7.778], [6.603, 3.45, 8.462], [2.386, 5.244, 1.291], [7.374, 1.272, 10.435], [8.321, 4.402, 6.242], [3.282, 10.315, 1.407], [9.008, 4.069, 10.203], [9.296, 2.086, 4.87], [10.843, 10.379, 4.821], [7.579, 4.441, 3.397], [6.014, 1.438, 6.002], [7.084, 6.8, 5.384], [1.703, 7.742, 4.045]], "Zr": [[0.576, 9.135, 3.135], [2.377, 0.955, 2.236], [3.019, 6.566, 2.809], [0.791, 6.177, 0.386], [1.466, 0.693, 5.408]]}}, "run_times": ["r²SCAN response to a field in our DFT code, 4 runs (97 to 100 atoms): 28 to 34 s each on one H100."]}